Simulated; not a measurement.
{"formula": "Y3AuO6", "space_group": "P-1", "property": "dielectric response", "method": {"name": "r²SCAN perturbation theory, at 0 K", "program": "dft", "known_error": "In our tests against measurements, in r²SCAN, electronic permittivities under 5, in transition metals' compounds, were typically 10% off (4 crystals), and static ones under 20 were 4% off (85, mostly measured at room temperature)."}, "notes": ["The indices and the reflectance, at normal incidence, hold well below the gap and above the vibrations, and the polarisability is by Clausius and Mossotti's relation. A single permittivity is a mean over directions, and the single index and the reflectance follow from the mean electronic permittivity. The principal indices are listed lowest first, and the birefringence is their spread.", "Tensors have x along a and y in the plane of a and b, and a Born tensor is that of the atom at its site's listed position, with a row for each direction of the field. An element's sites are numbered in the structure's order.", "The listed frequencies are harmonic, at Γ and transverse, with each degenerate set given once. Stability away from Γ wasn't calculated.", "The values leave out spin–orbit coupling.", "The remaining notes are on the crystal's structure and ground state.", "In our tests on compounds of Rh, Ir, Pd, Pt or Au with oxygen or a halogen, the gap in r²SCAN was typically 30 to 50% narrower than HSE06's, which may itself be too wide."], "caution": "Some of these results are doubtful; see the notes after them.", "structure": {"cell": {"a": 3.579, "b": 5.53, "c": 7.017, "alpha": 90.02, "beta": 102.73, "gamma": 91.22}, "sites": [["Y", "1a", 0, 0, 0], ["Y", "2i", 0.3888, 0.4694, 0.7357], ["Au", "1b", 0, 0, 0.5], ["O", "2i", 0.1274, 0.7985, 0.2879], ["O", "2i", 0.1641, 0.3135, 0.3931], ["O", "2i", 0.478, 0.7439, 0.9716]], "relaxed_in": "r²SCAN", "starting_structure": "a guess, made by putting other elements into another crystal's structure, and relaxing or resizing it with learned potentials"}, "values": {"static_permittivity": 14.6, "electronic_permittivity": 4.62, "ionic_permittivity": 10.0, "refractive_index": 2.15, "principal_refractive_indices": [1.974, 2.174, 2.287], "birefringence": 0.313, "reflectance_below_the_gap": 0.133, "electronic_polarisability_Å3_per_formula_unit": 17.7, "static_permittivity_tensor": [[12.1, 0.1, -0.9], [0.1, 16.0, 2.0], [-0.9, 2.0, 15.8]], "electronic_permittivity_tensor": [[4.18, 0.11, -0.39], [0.11, 5.22, 0.03], [-0.39, 0.03, 4.45]], "born_charges_e": [{"site": "Y1", "mean": 3.94, "tensor": [[4.21, 0.23, -0.4], [0, 3.37, -0.25], [-0.01, -0.71, 4.24]]}, {"site": "Y2", "mean": 3.95, "tensor": [[3.58, -0.06, 0.09], [0.07, 4.51, -0.01], [0, 0.31, 3.77]]}, {"site": "Au", "mean": 1.9, "tensor": [[1.11, 0.16, -0.94], [0.18, 2.91, 0.29], [-1.02, 0.41, 1.69]]}, {"site": "O1", "mean": -2.18, "tensor": [[-1.92, 0.2, 0.36], [0.35, -2.33, -0.43], [0.37, -0.32, -2.28]]}, {"site": "O2", "mean": -2.11, "tensor": [[-1.93, -0.39, 0.05], [-0.59, -2.69, 0.62], [0.1, 0.4, -1.71]]}, {"site": "O3", "mean": -2.59, "tensor": [[-2.38, 0.05, 0.18], [0.08, -2.64, -0.2], [0.04, -0.24, -2.74]]}], "infrared_active_frequencies_cm-1": [100, 114, 147, 161, 183, 258, 297, 318, 331, 370, 384, 435, 464, 565, 631], "permittivity_that_each_adds": [1.93, 0.47, 0.47, 0.35, 0.24, 0.35, 1.11, 1.24, 1.58, 0.28, 0.24, 0.6, 0.74, 0.3, 0.12], "other_optical_frequencies_cm-1": [143, 173, 226, 280, 302, 356, 366, 397, 445, 575, 611, 647], "highest_polar_longitudinal_frequency_cm-1": 686}, "ground_state": {"method": "r²SCAN", "program": "dft", "energy_above_hull_meV_per_atom": 0, "magnetic_order": "none"}, "notes_on_the_results": {"notes": ["The k-mesh may be coarse for the vibrations. It wasn't refined further, since a small error in their forces would change the static permittivity by under 4%.", "Of the 10.0 that the ions add to the mean permittivity, 1.93 comes from the vibration at 100 cm⁻¹ (kinetic energy 62% Y, 20% Au and 18% O), 1.58 from that at 331 cm⁻¹ (85% O and 13% Y) and 1.24 from that at 318 cm⁻¹ (76% O and 22% Y). The polar vibrations' mean frequency, weighted by what each adds and taken over inverse squares, is 175 cm⁻¹.", "The lowest optical vibration's kinetic energy is 62% Y, 20% Au and 18% O, and the highest one's 99% O.", "The structure's symmetry forbids piezoelectricity."]}, "run_times": {"this_property": ["r²SCAN DFPT Γ-point phonons, permittivity and Born charges with their ground state (10 atoms, 108 k-points, further k-points of its own for the field's response): 32 s on 16 vCPUs (AMD EPYC)."]}}